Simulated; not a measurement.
{"title": "A matched pair for the selective deposition of Si: Si₃H₈, with no inhibitor, on bare Si and on HfO₂", "precursor": "Si₃H₈ [trisilane]", "series": ["Selective deposition: each precursor, with no inhibitor, on two surfaces. The first is bare Si(100), with buckled dimers (p(2×2)), and the second is amorphous HfO₂ with 6.7 OH per nm²", "Selective deposition: Si₃H₈ [trisilane], with no inhibitor, on two surfaces. The first is bare Si(100), with buckled dimers (p(2×2)), and the second is each member in turn"], "method": "Plane-wave PAW DFT, on periodic slabs. Learned potentials quenched any glass and proposed the poses and paths, and r²SCAN+rVV10 refined the lowest, so it gives the structures, bond lengths and charges. The other functionals' energies are single points on those structures, with hybrids only where the slab has a gap. A lower pose or path may exist, and only a few sorts of first reaction were searched.", "known_errors": "Such calculations failed our test of whether they predict a measured selectivity. A kinetic rule, which we fixed beforehand, turned their energies into a call of growth on one surface, on the other, or with no selectivity. It was right for 22 of 50 published cases (44%), where always saying “no selectivity” is right for 25. Of the 25 selective cases it got 6 and had 3 backwards, and it called 9 of the other 25 selective. Where all the functionals agreed it was right for 19 of 38. On 24 further cases it got 11, as does that same guess. This tests the slabs, the energies and that rule together, and says nothing of any one energy's accuracy. The simpler comparisons of rates that are given here weren't tested themselves, and neither they nor the methods' agreement should be read as a forecast of whether or where a film grows. Each surface is one small, ideal patch, which is taken to stay as it is. A rate is that of the most reactive site that was found, however scarce, so a face with few such sites can seem as reactive as one with many. Steps, grain boundaries, dirt, later reactions, the precursor's decomposition in the gas and the growth of nuclei are left out, so a ratio of first steps' rates isn't a film's selectivity. This method's transition states missed our check against measurements: r²SCAN+rVV10 put 18 of 19, mostly of small molecules on silicon and metals, lower against the gas than experiments do, and was off by 0.38 eV on average (76% of their mean size, or 3.7 decades in a rate at 250 °C), and rev-vdW-DF2 by 0.30 eV (59%). A second check judged r²SCAN+rVV10's mean errors by pass marks that we fixed beforehand. Its measurements are mostly of small molecules, and its desorptions mostly of weakly bound ones, near 200 K. The 55 free-energy barriers to desorption from metals were 22% off, mostly too high, which passes, but is no better than guessing one value for all (rev-vdW-DF2 was 30% off, mostly too low, and misses). Without Au and Ag r²SCAN+rVV10's error is 32%, which would miss. The 31 on bare oxides and graphite were 18% off, which passes (rev-vdW-DF2 was 29% off, and misses). The 20 prefactors of desorption were 1.5 decades off, mostly too high, which only just passes, but is no better than guessing one value for all. The 16 free-energy barriers to a first reaction on metals were 26% off, mostly too low, which misses (rev-vdW-DF2 was 26% off, mostly too low, and misses). The 14 free-energy barriers to a layer's decomposition on metals were 51% off, mostly too high, which misses, and is no better than guessing one value for all (rev-vdW-DF2 was 50% off, and misses). The worst was four times too high, in a perfect layer that left its fragments no free site, and 3 more layers gave no value. The 10 chances that a precursor reacts at a collision were 4.2 decades off, too high in 8, which misses, and is no better than guessing one value for all (rev-vdW-DF2 was 4.0 decades off, too high in 8, and misses). About half of those references are our estimates from the dose that saturates a face, whereas the calculation is for its best site. The 12 chances that H₂ or CH₄ reacts at a collision with a metal were 1.6 decades off, too high in 12, which passes (rev-vdW-DF2 was 1.0 decades off, too high in 10, and passes). The 43 full layers' densities were 27% off, which misses. On metals the outcome was right for 42 of 43 molecules that react on heating, and 18 of 27 that leave whole, which misses. Another 5 of its slowest cases hadn't ended. No rate was checked for a precursor of Mo, Ru or Hf, on a native oxide, or for any precursor on a layer.", "definitions": "Energies are electronic ones, in eV, with no zero-point term. A binding energy, a top and a reaction energy count from the surface and the molecule apart, and are negative where they lie lower. A reaction's top is its highest saddle, or what stands in for one, and its products may lie higher still. Its barrier is that top above the whole molecule's bound state, as it's given. No barrier was searched between that state and the gas or a path's start, so the desorption barrier is taken as the binding's size. A reaction's values are those of the site where its path was followed, and its product may lie lower at another. A table of the fastest reaction's rates takes each method's own fastest at each temperature. A star marks what is bound to the surface, and ·H a molecule or ligand that has taken up a hydrogen.", "rates": {"about": "Rates are by transition-state theory, from each named method's energies on r²SCAN+rVV10's structures, with a value for each temperature. The spread is the range of the methods' logarithms. rev-vdW-DF2 and optB88-vdW are close kin, so their agreement shows little. Gases are ideal, with their translation, rigid rotation, symmetry number and spin. Calculated vibrations are r²SCAN+rVV10's harmonic ones, of the whole molecule and of the surface's light atoms that it engages. A small imaginary one counts as real, and any under 50 cm⁻¹ is raised to that. Estimated vibrations come from a rule of ours, which turns a gas's rigid motions into soft vibrations and is fitted to calculated ones, so their prefactors are only typical ones. On 919 calculated states, most of them outside that fit, it misses the free energy's thermal part by 12% on average (about 13-fold in a rate at 280 °C), and by far more with bulky ligands, so it's shifted to match a like calculated state where there is one. Every site is taken to cover 0.2 nm², to match the calculated one, to ignore its neighbours and to trap each molecule that strikes it while it's empty. Desorption follows from that by detailed balance. “At once” marks a constant over kT/h, about 10¹³ s⁻¹, where this theory fails and no spread is given. A reaction's rate is how fast an unreacted site is converted for good, if that were its only reaction. A product can fall back until its by-product leaves, or until a further step uses it up, which is assumed to take a second. Only the time that a site spends unreacted is counted, so a rate can exceed that step's. The rate includes the wait for a molecule, so it can't exceed the collisions, and methods that all reach that limit may still differ on the barrier. Tunnelling, other conformers and a weakly bound molecule's free gliding are left out, so the spread isn't the whole error. These are single steps on an ideal face, and not rates of growth.", "celsius": [400, 500, 600], "pressures_Pa": {"precursor": 10}}, "surfaces": {"bare Si": {"is": "bare Si(100), with buckled dimers (p(2×2))", "note": "The p(2×2) buckling stands in for the real face's closely related c(4×2).", "slab's_band_edges_from_the_vacuum_eV": {"r²SCAN+rVV10": {"highest_filled": -5.35, "lowest_empty": -4.9}, "HSE06-D3(BJ)": {"highest_filled": -5.51, "lowest_empty": -4.7}}}, "HfO₂": {"is": "amorphous HfO₂ with 6.7 OH per nm²", "note": "This is one patch of 1.2 nm² of one glass, whose sites differ from each other and from other patches'.", "slab's_band_edges_from_the_vacuum_eV": {"r²SCAN+rVV10": {"highest_filled": -5.69, "lowest_empty": -1.4}, "HSE06-D3(BJ)": {"highest_filled": -6.39, "lowest_empty": -1.07}}}}, "precursor_on_the_clean_surfaces": {"HfO₂": {"cell": "1.19 nm², 105 atoms before the gas, 1×1 k-points and 540 eV", "whole_molecule": {"held_by": "no bond or hydrogen bond, going by distances", "shortest_distances_Å": {"its H to the face's Hf": 2.64}, "binding_energy_eV": {"r²SCAN+rVV10": -0.77, "rev-vdW-DF2": -0.65, "optB88-vdW": -0.88, "HSE06-D3(BJ)": -1.04, "ωB97M-V": -0.88, "spread": "0.39 eV (51%)"}, "vibrations": "calculated", "desorption": {"log10_prefactor_per_second_at_500_C": 16.6, "log10_rate_constant_per_second": {"r²SCAN+rVV10": [12.0, 12.6, 13.1], "rev-vdW-DF2": [13.0, "at once", "at once"], "optB88-vdW": [11.2, 11.9, 12.5], "HSE06-D3(BJ)": [10.1, 10.9, 11.6], "ωB97M-V": [11.2, 11.9, 12.4], "spread": [2.9, null, null]}}}, "fastest_reaction_by_r²SCAN+rVV10_at_500_C": {"equation": "O–H* + Si₃H₈ → O–SiH(SiH₃)₂* + H₂", "sort": "exchange of its H with the face's O–H", "lengths_at_its_top_Å": {"O–H, parting": 1.04, "Si–H, parting": 2.48, "H–H, forming": 1.36, "Si–O, forming": 1.71}, "barrier_eV": {"r²SCAN+rVV10": 1.02, "rev-vdW-DF2": 1.01, "optB88-vdW": 1.08, "HSE06-D3(BJ)": 1.12, "ωB97M-V": 1.13, "spread": "0.12 eV (12%)"}, "reaction_energy_with_the_by_product_in_the_gas_eV": {"r²SCAN+rVV10": -1.19, "optB88-vdW": -1.29, "HSE06-D3(BJ)": -1.27, "ωB97M-V": -1.21}, "desorption_barrier_of_the_by_product_eV": {"r²SCAN+rVV10": 0.11, "rev-vdW-DF2": 0.09, "optB88-vdW": 0.12, "HSE06-D3(BJ)": 0.13, "ωB97M-V": 0.13, "spread": "0.04 eV (36%)"}, "vibrations": "calculated", "log10_prefactor_per_second_at_500_C": 11.0}, "other_reactions": [{"equation": "Si₃H₈ → SiH₂(SiH₃)* + SiH₃*", "doubts": ["Some of these results are doubtful; see the notes after them."], "r²SCAN+rVV10": {"reaction_energy_eV": -0.52}, "notes_on_the_results": {"doubts": ["At 500 °C its product mostly falls back.", "Another proposed path, which might be lower, came to nothing in DFT.", "A stretch of its way has no located saddle, and a higher one may lie there.", "A path with a saddle 0.21 eV lower was passed over, for its poorer product or its other stages."]}}, {"equation": "O–H* + Si₃H₈ → O–SiH₂(SiH₃)* + SiH₄", "r²SCAN+rVV10": {"reaction_energy_with_the_by_product_in_the_gas_eV": -1.08}}, {"equation": "Si₃H₈ → SiH(SiH₃)₂* + H*", "r²SCAN+rVV10": {"reaction_energy_eV": 0.25}, "notes_on_the_results": {"doubts": ["At 500 °C its product mostly falls back."]}}]}}, "run_times": {"about": "Measured hours of all the calculations that this pair draws on, most of which other records share. A card is a GPU.", "programs": ["dft", "dft", "PET-MAD-S 1.6.0", "simple-dftd3 1.7"], "r²SCAN+rVV10": {"core_hours": 449.33}, "rev-vdW-DF2": {"core_hours": 15.61}, "optB88-vdW": {"core_hours": 18.62}, "HSE06-D3(BJ)": {"core_hours": 98.12, "card_hours": 0.01}, "ωB97M-V": {"core_hours": 304.08, "card_hours": 0.01}, "searches, and other runs": {"core_hours": 201.63, "card_hours": 0.26}}}